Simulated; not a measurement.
{"formula": "Mg2RhAu3", "space_group": "Pm", "property": "band gap", "method": {"name": "HSE06, without phonons or spin–orbit coupling", "program": "dft", "known_error": "In our tests HSE06 closed several narrow gaps, of up to 0.3 eV, and an optical one of 0.75 eV. A zero can also be false where the real crystal has a lower symmetry."}, "values": {"band_gap_eV": 0.0, "band_gap_with_spin_orbit_eV": null}, "structure": {"cell": {"a": 4.943, "b": 4.68, "c": 4.989, "beta": 119.73}, "sites": [["Mg", "1a", 0, 0, 0], ["Mg", "1b", 0.3845, 0.5, 0.9982], ["Rh", "1a", 0.6855, 0, 0.3332], ["Au", "1a", 0.3457, 0, 0.6742], ["Au", "1b", 0.0222, 0.5, 0.3157], ["Au", "1b", 0.693, 0.5, 0.649]], "relaxed_in": "r²SCAN", "starting_structure": "a calculated one from the Open Quantum Materials Database"}, "ground_state": {"method": "r²SCAN", "program": "dft", "energy_above_hull_meV_per_atom": 94, "band_gap_eV": 0.0, "band_gap_with_spin_orbit_eV": 0.0, "magnetic_order": "none"}, "notes_on_the_results": {"notes": ["HSE06 with spin–orbit coupling wasn't run, since so plain a metal would have no gap with it either."]}, "run_times": {"this_property": ["HSE06 single point with band energies (6 atoms, 180 k-points, bands at 12 k-points): 32 s on 16 vCPUs (AMD EPYC)."]}}